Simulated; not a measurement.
{"formula": "Cs3Pb2Br3Cl4", "space_group": "Immm", "property": "refractive index and optical absorption", "method": {"name": "r²SCAN with spin–orbit coupling, by independent particles, with the shift that would give HSE06's gap without the coupling, and without excitons, local fields or phonons", "program": "dft", "known_error": "In our tests it missed 15 measured gaps of compounds of Tl, Pb or Bi by 0.4 eV on average, mostly too low, and eight refractive indices were 4% too high."}, "notes": ["Each transition is smeared by 0.1 eV, which limits how well an onset is placed.", "If this is a halide perovskite, its gap with the coupling is far too narrow: in our tests by 0.5 eV with germanium, and in static cubic cells by 1.1 to 2.1 with tin and 1.5 with lead.", "The remaining notes are on the crystal's structure and ground state.", "Without spin–orbit coupling, the gap in r²SCAN+rVV10 of a halide of Tl or Pb is typically about 10% too narrow.", "With spin–orbit coupling a gap in r²SCAN+rVV10 is usually too narrow, so it needn't be nearer the real one than the gap without."], "caution": "Some of these results are doubtful; see the notes after them.", "values": {"refractive_index_at_long_wavelengths": 1.95, "electronic_permittivity": 3.81, "refractive_index_at_589_nm": 2.14, "refractive_index_at_589_nm_by_polarisation": {"along a": 2.05, "along b": 2.31, "along c": 2.03}, "birefringence_at_long_wavelengths": 0.128, "birefringence_at_589_nm": 0.281, "abbe_number": null, "onset_of_direct_absorption_at_1_per_μm_eV": 1.84, "onset_above_band_gap_eV": 0.0, "onset_of_direct_absorption_at_10_per_μm_eV": 3.11, "direct_absorption_at_589_nm_per_μm": 2.8, "efficiency_of_an_ideal_solar_cell_0.5_μm_thick_by_direct_absorption_percent": 25.0}, "structure": {"cell": {"a": 5.622, "b": 5.856, "c": 28.817}, "sites": [["Cs", "2a", 0, 0, 0], ["Cs", "4i", 0, 0, 0.1819], ["Pb", "4i", 0, 0, 0.3952], ["Br", "2c", 0.5, 0.5, 0], ["Br", "4j", 0.5, 0, 0.0958], ["Cl", "4i", 0, 0, 0.2985], ["Cl", "4j", 0.5, 0, 0.3968]], "relaxed_in": "r²SCAN+rVV10", "starting_structure": "a calculated one from the Alexandria database"}, "ground_state": {"method": "r²SCAN+rVV10", "program": "dft", "energy_above_hull_meV_per_atom": 38, "magnetic_order": "none"}, "notes_on_the_results": {"notes": ["Every transition is moved up by 0.29 eV, which without the coupling would make the least direct gap 2.76 eV, as in HSE06. The coupling narrows r²SCAN's least direct gap by 0.92 eV, to 1.55 eV, which the shift makes 1.84 eV. It narrows r²SCAN's band gap by 0.92 eV, and the same change turns the 2.76 eV in HSE06 into 1.84 eV.", "Some polarisation reaches 1 per μm at 1.84 eV, and at 2.13 eV all of them do, a spread of 0.29 eV. By axis, it is first reached at 1.84 eV along a, 1.84 eV along b and 2.13 eV along c.", "Up to 9 eV, the mean ε₂, smoothed by 0.1 eV, has peaks of 2.1 at 3.5 eV and 3.1 at 4.9 eV.", "Light of 589 nm lies above the direct gap, so the index there is the real part of a complex one, which we haven't tested and which can change fast with the wavelength. The mean index rises by 0.0313 from 656 to 486 nm, for an Abbe number of 36.3, which doesn't count, since the crystal absorbs at or near those wavelengths.", "Sunlight (AM1.5G) offers 18.5 mA/cm² above the band gap of 1.84 eV, of which a film 500 nm thick on a mirror, with no reflection at its front, absorbs 17.6. With only the radiative loss of a perfect absorber with that gap, a film's efficiency would be 25.0%.", "Without the coupling, by the same functional and shift, absorption would reach 1 per μm at 2.76 eV, which is at its band gap of 2.76 eV; the spread between polarisations would be 0.71 eV; the index at 589 nm would be 1.99; the Abbe number would be 8.8; a film's efficiency would be 7.5%."]}, "run_times": {"this_property": ["r²SCAN single point, 2 runs (12 atoms): 8 s (25 k-points) and 12 s (80 k-points) on 4 vCPUs (Intel Xeon).", "r²SCAN single point with band energies (12 atoms, 25 k-points, bands at 42 k-points): 9 s on 16 vCPUs (Intel Xeon).", "r²SCAN single point with band energies (12 atoms, 25 k-points, bands at 10 k-points): 10 s on 4 vCPUs (Intel Xeon).", "HSE06 single point with band energies (12 atoms, 25 k-points, bands at 2 k-points): 16 s on 16 vCPUs (Intel Xeon).", "r²SCAN+SOC single point with band energies (12 atoms, 25 k-points, with a search for the band edges over many further k-points): 21 s on 16 vCPUs (Intel Xeon).", "r²SCAN+SOC single point with independent-particle optics (12 atoms, 35 k-points, 945-point k-mesh for the optics, 264 bands): 8.6 min on 16 vCPUs (Intel Xeon).", "r²SCAN single point with independent-particle optics (12 atoms, 35 k-points, 945-point k-mesh for the optics, 132 bands): 48 s on 16 vCPUs (Intel Xeon).", "r²SCAN single point with independent-particle optics (12 atoms, 35 k-points, 132 bands, k·p interpolation between the k-points): 60 s on 4 vCPUs (Intel Xeon).", "Together these used 2.8 vCPU-hours."]}}